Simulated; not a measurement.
{"guest": "Al", "face": "Ta(110)", "about": "Al in place of Ta, from the face inwards. That bears on whether it gathers at the face of a growing film of Ta, or is buried in it.", "method": "Plane-wave PAW DFT in VASP 6.6.1, with its usual datasets at 450 eV. rev-vdW-DF2 made the structures, from the proposals of the learned potential PET-MAD. RPBE, BEEF-vdW and r²SCAN+rVV10 are single points on those, with all lengths scaled to each one's own lattice. The face is an ideal one, in a small cell with no other defect, and energies are electronic unless they say otherwise. The slab is Ta48, 11.6 Å thick with its lowest 16 atoms held, in a cell of 0.62 nm² by 25.2 Å. Its k-mesh is 3×3 for structures and 4×4 shifted for energies, which are extrapolated from a Gaussian smearing of 0.2 eV, and have a dipole correction. The slab's runs have no spin, and each state was tested for a magnet from one start in rev-vdW-DF2. Against rev-vdW-DF2's, lengths are +1.2% in RPBE, +0.7% in BEEF-vdW, +0.1% in r²SCAN+rVV10. The guest is counted from solid Al, and the atom that it replaces from solid Ta.", "search": "One Ta atom was replaced in each of 3 of its planes. At each site, PET-MAD relaxed 32 starts up to 1.5 Å off the site, and DFT the lowest one or two that stayed within 2.4 Å of it and left the other atoms on theirs. Any structure in which whole planes of the film had slid was set aside, even if lower, since these values are for the unfaulted film. The guest may be lower between the atoms, on top of the face, or where a neighbour has filled the site, none of which is sought here, and nor is any barrier.", "known_errors": ["Our check against measurements, mostly quoted ones, had only lone atoms in pure metals, with no halogen and only two on a lattice site. It added the interstitials' zero-point energies. For the deepest H's energy against the enthalpy of solution in the bulk, in 14 cases (H), rev-vdW-DF2 was off by a mean 0.11 eV (24% of their mean size), and by 21% in the changes between them, which met our mark. The first figure is 42% in RPBE, 52% in BEEF-vdW and 23% in r²SCAN+rVV10. For the face's state against the deepest, beside the enthalpy of segregation, in 15 cases (C, S, Si and H), rev-vdW-DF2 was off by a mean 0.29 eV (23% of their mean size), and by 56% in the changes between them, which missed our mark. The first figure is 25% in RPBE, 25% in BEEF-vdW and 30% in r²SCAN+rVV10. Those on a lattice site were off by 0.70 eV (50%) and 0.75 eV (79%), against measurements that we had marked beforehand as weak.", "In random samples, the differences between a case's states and tops moved by a mean 0.01 eV (1% of their mean size) and at most 0.10 eV, in 174 cases, with two more k-points each way in rev-vdW-DF2. Lone atoms' formation energies then moved by a mean 0.01 eV (1% of their mean size) and at most 0.14 eV, in 171 cases. The Bader charges' grid wasn't tested.", "Our DFT code, a second code with its own datasets, differed on the energies between states and tops by a mean 0.02 eV (1% of their mean size) and at most 0.14 eV, in 122 cases, and in r²SCAN+rVV10 by a mean 0.02 eV (1% of their mean size) and at most 0.15 eV, in 122 cases. It didn't repeat the formation energies.", "On lattice sites, a larger slab moved those differences in rev-vdW-DF2 by a mean 0.11 eV (13% of their mean size) and at most 0.53 eV, in 18 cases, and the formation energies by a mean 0.09 eV (5% of their mean size) and at most 0.59 eV, in 20 cases.", "Between the atoms, a larger slab moved those differences in rev-vdW-DF2 by a mean 0.08 eV (4% of their mean size) and at most 0.37 eV, in 9 cases, and the formation energies by a mean 0.05 eV (4% of their mean size) and at most 0.20 eV, in 9 cases.", "With three times the starts, on the same potential, 1 of 119 states and 1 of 15 tops were new or over 0.05 eV lower."], "sites": [{"site_under_the_outermost_atoms_Å": 0.0, "the_guest_lies": "in the site", "formation_energy_eV": {"rev-vdW-DF2": -0.83, "RPBE": -0.84, "BEEF-vdW": -0.84, "r²SCAN+rVV10": -1.0, "range": "0.17 eV, 19% of their mean size", "signs": "agree"}, "energy_over_that_at_4.6_Å_eV": {"rev-vdW-DF2": -0.51, "RPBE": -0.5, "BEEF-vdW": -0.51, "r²SCAN+rVV10": -0.56, "range": "0.06 eV, 12% of their mean size", "signs": "agree"}, "in_rev-vdW-DF2": {"move_off_the_site_Å": 0.0, "height_over_the_clean_face's_outermost_atoms_Å": 0.0, "nearest_neighbours_Å": {"Ta": [2.83, 2.83, 2.95, 2.95, 2.95, 2.95, 3.21, 3.21, 3.24, 3.24]}, "bader_charge_e": -0.03, "largest_move_of_a_film_atom_Å": 0.1, "it_and_its_neighbours_Å": "Al 0.00 0.00 0.00; Ta 1.37 -0.97 -2.28; Ta -1.37 0.97 -2.28; Ta 0.00 -2.95 -0.01; Ta 2.78 0.99 -0.01; Ta -2.79 -0.98 -0.01; Ta 0.00 2.95 -0.01; Ta -1.35 -1.90 -2.20; Ta 1.35 1.90 -2.20; Ta 2.64 -1.87 -0.01; Ta -2.64 1.87 -0.01"}}, {"site_under_the_outermost_atoms_Å": 2.2, "the_guest_lies": "in the site", "formation_energy_eV": {"rev-vdW-DF2": -0.06, "RPBE": -0.08, "BEEF-vdW": -0.06, "r²SCAN+rVV10": -0.18, "range": "0.12 eV, of values near zero", "signs": "agree"}, "energy_over_that_at_4.6_Å_eV": {"rev-vdW-DF2": 0.26, "RPBE": 0.27, "BEEF-vdW": 0.26, "r²SCAN+rVV10": 0.26, "range": "0.01 eV, 4% of their mean size", "signs": "agree"}, "in_rev-vdW-DF2": {"move_off_the_site_Å": 0.04, "height_over_the_clean_face's_outermost_atoms_Å": -2.28, "nearest_neighbours_Å": {"Ta": [2.82, 2.82, 2.86, 2.86, 2.86, 2.86, 2.86, 2.86, 3.23, 3.23, 3.26, 3.26, 3.28, 3.28]}, "bader_charge_e": 0.25, "largest_move_of_a_film_atom_Å": 0.05, "it_and_its_neighbours_Å": "Al 0.00 0.00 -2.28; Ta 1.37 -0.97 -0.01; Ta -1.37 0.97 -0.01; Ta -0.01 2.86 -2.24; Ta 2.70 0.95 -2.24; Ta -1.36 0.96 -4.61; Ta 1.35 -0.96 -4.61; Ta -2.70 -0.95 -2.24; Ta 0.01 -2.86 -2.24; Ta 1.33 1.88 -0.02; Ta -1.33 -1.88 -0.02; Ta 1.34 1.89 -4.57; Ta -1.34 -1.90 -4.57; Ta -2.68 1.89 -2.27; Ta 2.68 -1.90 -2.27"}}, {"site_under_the_outermost_atoms_Å": 4.6, "the_guest_lies": "in the site", "formation_energy_eV": {"rev-vdW-DF2": -0.32, "RPBE": -0.34, "BEEF-vdW": -0.33, "r²SCAN+rVV10": -0.44, "range": "0.12 eV, 34% of their mean size", "signs": "agree"}, "in_rev-vdW-DF2": {"move_off_the_site_Å": 0.01, "height_over_the_clean_face's_outermost_atoms_Å": -4.58, "nearest_neighbours_Å": {"Ta": [2.88, 2.88, 2.88, 2.88, 2.88, 2.88, 2.89, 2.89, 3.27, 3.27, 3.28, 3.28, 3.3, 3.3]}, "bader_charge_e": 0.05, "largest_move_of_a_film_atom_Å": 0.04, "it_and_its_neighbours_Å": "Al 0.00 0.00 -4.58; Ta 0.01 -2.88 -4.59; Ta -2.72 -0.95 -4.59; Ta 1.35 -0.96 -2.23; Ta -1.35 0.96 -2.23; Ta 2.72 0.95 -4.59; Ta -0.01 2.88 -4.59; Ta -1.35 0.96 -6.95; Ta 1.35 -0.96 -6.95; Ta -1.34 -1.90 -2.28; Ta 1.34 1.90 -2.28; Ta 2.68 -1.89 -4.59; Ta -2.68 1.89 -4.59; Ta -1.34 -1.90 -6.92; Ta 1.35 1.90 -6.92"}}], "run_times": ["rev-vdW-DF2 single points on a crystal at several volumes in VASP, 2 runs (1 atoms): 364 to 398 s each on 16 vCPUs (AMD EPYC).", "RPBE single points on a crystal at several volumes in VASP, 2 runs (1 atoms): 19 to 25 s each on 16 vCPUs (AMD EPYC).", "BEEF-vdW single points on a crystal at several volumes in VASP, 2 runs (1 atoms): 347 to 386 s each on 16 vCPUs (AMD EPYC).", "r²SCAN+rVV10 single points on a crystal at several volumes in VASP, 2 runs (1 atoms): 97 to 100 s each on 16 vCPUs (AMD EPYC).", "a search with the learned potential PET-MAD, 4 runs (48 atoms): 24 to 41 s each on 16 vCPUs (AMD EPYC, Intel Xeon).", "rev-vdW-DF2 relaxation of a slab in VASP, with the learned potential PET-MAD choosing the steps, 5 runs (48 atoms): 506 to 902 s each on 16 vCPUs (AMD EPYC, Intel Xeon).", "rev-vdW-DF2 single point on a slab in VASP, with Bader's charges by critic2, 4 runs (48 atoms): 451 to 653 s each on 16 vCPUs (AMD EPYC).", "RPBE, BEEF-vdW and r²SCAN+rVV10 single points on a slab in VASP, 4 runs (48 atoms): 1,567 to 3,215 s each on 16 vCPUs (AMD EPYC, Intel Xeon).", "rev-vdW-DF2 test for spin in VASP, 4 runs (48 atoms): 1,093 to 2,126 s each on 16 vCPUs (AMD EPYC, Intel Xeon)."]}